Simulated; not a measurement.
{"formula": "Ca2Zn3Ga4Ge", "space_group": "P-4m2", "property": "surface energy and work function", "of": {"face": "(0 0 1)", "terminations": ["Zn, with 2 Ga at 1.49 Å beneath it as cut", "Ca, with Ga at 1.26 Å beneath it as cut"]}, "method": {"name": "r²SCAN on a slab", "program": "dft", "known_error": "In our r²SCAN tests, work functions were 0.2 eV too low on average and up to 0.7 (37 faces of 16 crystals), and five elements' mean surface energies within 21% of measurement; compounds' are untested."}, "notes": ["The surface stress is rough: in our test on one face of a metal, it went from 0.8 to 1.9 N/m with the mesh and the thickness.", "The cut breaks 23.1 Ca–Ga (3.39 Å), 23.1 Ca–Zn (3.17 Å) and 5.8 Zn–Ga (2.44 Å) bonds per nm², for the two new faces together.", "The slab's two sides differ, so its energy and stress are their means, and any pair of numbers is in the order of the terminations.", "The slab is bare and stoichiometric. A learned potential (PET-OMat) chose its cut and starting positions, from which r²SCAN relaxed it, with its middle held. A reconstruction may have been missed, and no other thickness was tried."], "structure": {"cell": {"a": 4.161, "c": 10.999}, "sites": [["Ca", "2g", 0, 0.5, 0.257], ["Zn", "1a", 0, 0, 0], ["Zn", "2g", 0, 0.5, 0.6358], ["Ga", "1c", 0.5, 0.5, 0.5], ["Ga", "1d", 0, 0, 0.5], ["Ga", "2g", 0, 0.5, 0.8579], ["Ge", "1b", 0.5, 0.5, 0]], "relaxed_in": "r²SCAN", "starting_structure": "a calculated one from the Alexandria database", "slab": {"atoms": 10, "thickness_A": 11.0, "surface_cell": {"a": 4.16, "b": 4.16, "gamma": 90.0}}}, "values": {"mean_surface_energy_J_per_m2": 1.11, "work_function_eV": [3.59, 2.33], "mean_tensile_surface_stress_averaged_over_directions_N_per_m": -0.6, "outer_atoms_move_out_from_slab_middle_A": [{"Zn": -0.15}, {"Ca": -0.48}]}, "ground_state": {"method": "r²SCAN", "program": "dft", "energy_above_hull_meV_per_atom": 52, "magnetic_order": "none"}, "notes_on_the_results": {"notes": ["Another cut of this face gives 1.18 J/m², as the mean of its two sides."]}, "run_times": {"this_property": ["The learned potential PET-OMat, first guess at the structure, which DFT may not use (10 atoms): 13 s on 4 vCPUs (AMD EPYC).", "The learned potential PET-OMat, screening and relaxations of candidate slabs, 3 runs (at most 112 atoms): from 28 s (1 face) to 5.2 min (13 faces) on 16 vCPUs, summing to 6.2 min.", "r²SCAN relaxation in a fixed cell, 4 runs (cell with vacuum): from 20 s (10 atoms, 81 k-points, 4 steps) to 62 s (30 atoms, 36 k-points, 4 steps) on 16 vCPUs, summing to 3.0 min.", "r²SCAN single point, 7 runs: from 11 s (10 atoms, 1,014 k-points) to 3.2 min (40 atoms, 50 k-points, cell with vacuum) on 16 vCPUs, summing to 6.8 min.", "r²SCAN single point (10 atoms, 169 k-points, cell with vacuum): 77 s on 4 vCPUs (Intel Xeon).", "Together these used 4.4 vCPU-hours.", "These runs were for 4 cuts of its faces together."]}}